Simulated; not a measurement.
{"formula": "Nb2CAs", "space_group": "P6_3/mmc", "property": "relaxed structure and ground state", "method": {"name": "rVV10", "program": "VASP 6.6.1", "in_general": "The crystal is relaxed with density functional theory in VASP, a plane-wave PAW code, using rVV10, a nonlocal van der Waals functional, with spin. DFT starts from a learned potential's guess (PET-MAD or PET-OMat) where that lies near the starting structure, and from the starting structure too where the guess goes far. A few collinear magnetic orders are tried wherever a moment survives, and the relaxation keeps the starting symmetry unless such an order lowers it. All this is at 0 K, for perfectly ordered crystals, without zero-point energy, spin–orbit coupling or a Hubbard U. VASP gives the energies, forces and stresses, and our own optimiser moves the atoms and the cell, with the stress corrected for the finite cutoff."}, "structure": {"cell": {"a": 3.368, "c": 12.067}, "sites": [["Nb", "4f", "1/3", "2/3", 0.5937], ["C", "2a", 0, 0, 0], ["As", "2c", "1/3", "2/3", 0.25]], "relaxed_in": "rVV10", "starting_structure": "a calculated one from the Materials Project", "before_relaxation": {"space_group": "P6_3/mmc", "cell": {"a": 3.357, "c": 11.932}, "sites": [["Nb", "4f", "1/3", "2/3", 0.5947], ["C", "2a", 0, 0, 0], ["As", "2c", "1/3", "2/3", 0.25]]}}, "values": {"volume_Å3_per_atom": 14.82, "density_g_per_cm3": 7.64, "formation_energy_eV_per_atom": -0.566, "band_gap_eV": 0.0, "magnetic_order": "none"}, "notes_on_the_results": {"notes": ["Relaxed Nb₂CAs: space group P6_3/mmc, 8 atoms in the primitive cell, 14.82 Å³ per atom, 7.64 g/cm³", "Neighbours: Nb has 3 C at 2.25 Å, 3 As at 2.71 Å and 9 Nb (3 at 2.98 and 6 at 3.37 Å) [NbC₃As₃ octahedron, angles 77 to 97°]. C has 6 Nb at 2.25 Å. As has 6 Nb at 2.71 Å.", "Formation energy: −0.566 eV per atom, from bcc Nb (space group Im-3m), graphite (space group P6_3/mmc) and grey As (space group R-3m).", "Magnetism: no moments. No lower state came from starting with parallel spins.", "Band gap (rVV10): none, so it is a metal. The density of states at the Fermi level, averaged over about 0.1 eV, is 0.39 per eV per atom."]}, "run_times": {"this_calculation": ["VASP, rVV10 single point, 4 runs (8 atoms): from 31 s (300 k-points, light settings) to 1.7 min (576 k-points) on 16 vCPUs, summing to 4.0 min.", "The learned potential PET-OMat, finite-difference Hessian to precondition DFT's relaxation, 2 runs (8 atoms): 11 to 12 s each on 4 vCPUs (AMD EPYC).", "VASP, rVV10 relaxation, 2 runs (8 atoms): 2.7 min (243 k-points, 4 steps) and 19 min (576 k-points, 3 steps) on 16 vCPUs (AMD EPYC).", "VASP, rVV10 single point with band energies (8 atoms, 576 k-points, bands at 108 k-points): 2.5 min on 16 vCPUs (Intel Xeon).", "Together these used 7.5 vCPU-hours."]}}